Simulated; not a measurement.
{"material": "amorphous HfSiO₄", "defect": "B in place of Si", "method": "These results are calculated by density functional theory, in the hybrid HSE06 unless a key names another functional. The film is modelled by 6 periodic cells, with no surface, which were chosen from 8 for a low energy, a wide gap and few dangling bonds. First the learned potential PET-MAD-S 1.6 quenched them from the melt at about 70 K/ps, with springs to keep hot anions from pairing. r²SCAN then aged each by keeping whichever of over 100 local disturbances lowered it, and r²SCAN+rVV10 relaxed it to zero stress. Plain r²SCAN then relaxed its atoms once more. Each site is a random Si atom of a cell. The film only relaxes about the defect, and isn't melted or annealed with it, so an impurity that was there during growth may be bonded otherwise. Our plane-wave PAW DFT code relaxed each charge at fixed volume and spin, first in r²SCAN (500 eV) from distorted starts and from the neighbouring charges' structures, and then in HSE06 (450 eV) from the best of those, at Γ. Spin–orbit coupling and zero-point motion are left out. Charged cells have Kumagai and Oba's correction, and vertical levels that of Gake et al., both in our own code, with the film's dielectric constants from perturbation theory in r²SCAN, at Γ in one to three of its cells.", "known_error": "In our tests, mostly on vacancies, H and main-group guests in oxides and nitrides, a site's thermodynamic level in HSE06 moved by 0.05 eV in VASP at the same structures (root mean square), by 0.2 in a cell four times as large, and by 0.2 with 60% more starts, which moved a mean of six sites by 0.1. Most hardly moved, and a few by 1 eV or more. Those starts moved HSE06's vertical levels by 0.4 eV, and formation energies in both HSE06 and r²SCAN by 0.2, apart from two sites in Si₃N₄. Where we compared them, HSE06's gaps of such cells lay from about 1.5 eV under measured ones (SiO₂ and AlN) to about 1 over (Nb₂O₅), so whether a level near an edge is in a real film's gap isn't settled.", "check_against_measurements": "In HSE06, eleven vertical levels in amorphous oxides were 0.9 eV from measured absorption, photoemission and detrapping energies (root mean square), which misses our bar of 0.6, though an absorption also has the attraction that these leave out. The error in a change was 1.2 eV, against 2.1 for predicting none. HSE06's thermodynamic levels in two silicate glasses failed against redox potentials in melts: under 80% of pairs were in order, and changes were worse than predicting none. A melt compensates each charge and these cells don't, and the errors follow the defect's charge, by about 1 eV for each unit.", "definitions": "A level is the Fermi level at which two relaxed charges are equal in energy, whatever barrier lies between them. A vertical level keeps the atoms of its first charge, and has no attraction between electron and hole. Each method's edges are its own highest filled and lowest empty levels of the same cell with nothing added. They can be tail states, and they and the film's own traps can lie on the miscoordinated atoms that a fast quench leaves. U is the level at which a charge gains an electron less that at which it loses one. It is given only at sites where every carrier is on or beside the defect, and the spin on the B changes in both steps with no bond between anions made or broken, so its mean needn't be the difference of the mean levels. A carrier counts as spread if under about half of it lies in a sphere of 15 atoms' volume. So small a cell can't hold a shallow, hydrogen-like state. A state with no unpaired electron is spin-restricted. Each method has its own state of each charge, which is the lowest that it found, except that one with a spread carrier has to be 0.7 eV lower to count, and one with a carrier trapped elsewhere 0.5 eV. Charges that weren't tried can be lower, as the film itself can trap further carriers. A bond is any contact within 0.45 Å of the covalent radii's sum that no third atom bridges at over 80°. Formation energies have the Fermi level at the method's own valence edge, and exchange atoms with α-rhombohedral B and Si. They leave out what the glass itself gained, where undoing the defect shows a gain. If the B held all the change, its formal valence would be the charge plus 4. An atom's spin or share is that in its Voronoi cell.", "charges_tried": ["0", "−1"], "site": "3 of 6", "place_angstrom": [7.57, 8.34, 5.68], "bonds_of_the_Si_that_was_there_in_r2scan": "O at 1.58, O at 1.61, O at 1.63, O at 1.66 Å", "the_host_cells_atoms_by_number_of_bonds_in_r2scan": {"Hf": {"5": 3, "6": 9, "7": 6}, "O": {"2": 35, "3": 35, "4": 2}, "Si": {"4": 18}}, "structure_before_relaxing_made_from_the_r2scan_host": {"lattice_angstrom": [[11.518, -0.113, 0.34], [-0.113, 11.461, 0.199], [0.34, 0.199, 11.289]], "positions_angstrom": {"Hf1": [7.66, 9.2, 2.18], "Hf2": [6.88, 6.23, 3.73], "Hf3": [9.66, 10.24, 7.6], "Hf4": [7.88, 3.55, 4.8], "Hf5": [10.28, 5.76, 9.98], "Hf6": [1.87, 8.16, 2.47], "Hf7": [10.61, 1.58, 5.61], "Hf8": [9.3, 8.92, 10.45], "Hf9": [7.27, 6.75, 11.38], "Hf10": [7.3, 0.22, 5.04], "Hf11": [2.53, 3.62, 5.85], "Hf12": [1.2, 1.51, 1.29], "Hf13": [2.42, 6.29, 8.42], "Hf14": [11.29, 7.45, 7.28], "Hf15": [5.84, 5.38, 6.86], "Hf16": [1.48, 0.86, 7.5], "Hf17": [9.59, 0.59, 2.69], "Hf18": [4.98, 1.98, 6.75], "O19": [6.54, 9.59, 6.0], "O20": [5.34, 0.03, 6.17], "O21": [5.98, 5.49, 8.83], "O22": [7.21, 1.67, 10.68], "O23": [5.86, 9.75, 2.57], "O24": [10.62, 7.07, 11.47], "O25": [10.53, 7.1, 2.91], "O26": [0.44, 6.56, 8.76], "O27": [6.72, 6.99, 5.91], "O28": [11.37, 9.42, 6.47], "O29": [9.76, 3.47, 5.84], "O30": [6.53, 2.09, 5.36], "O31": [7.47, 4.14, 2.76], "O32": [2.27, 10.68, 8.38], "O33": [4.5, 3.94, 6.6], "O34": [4.78, 9.69, 8.24], "O35": [9.92, 5.5, 7.9], "O36": [4.1, 11.14, 3.84], "O37": [10.92, 6.75, 5.5], "O38": [9.6, 9.0, 1.24], "O39": [0.94, 3.48, 1.36], "O40": [8.79, 10.44, 9.35], "O41": [4.07, 6.64, 6.83], "O42": [8.59, 7.06, 9.86], "O43": [3.47, 5.2, 9.66], "O44": [3.64, 10.18, 10.57], "O45": [4.86, 0.98, 9.79], "O46": [3.94, 9.11, 5.83], "O47": [4.98, 6.28, 3.23], "O48": [0.95, 9.36, 3.75], "O49": [2.9, 8.11, 9.14], "O50": [2.88, 7.24, 4.4], "O51": [5.47, 6.03, 11.29], "O52": [6.28, 4.71, 4.91], "O53": [9.72, 2.86, 8.24], "O54": [4.51, 0.02, 1.01], "O55": [0.67, 8.42, 0.95], "O56": [7.76, 8.18, 4.07], "O57": [0.88, 2.35, 5.79], "O58": [3.36, 9.27, 2.07], "O59": [7.47, 6.99, 1.95], "O60": [11.11, 0.34, 1.5], "O61": [1.78, 7.71, 6.72], "O62": [3.01, 4.6, 4.2], "O63": [3.63, 1.87, 4.95], "O64": [3.06, 2.02, 7.4], "O65": [8.87, 5.54, 4.36], "O66": [5.37, 3.51, 10.48], "O67": [1.83, 4.95, 7.04], "O68": [8.08, 4.77, 0.2], "O69": [8.18, 10.69, 3.71], "O70": [2.5, 6.3, 2.16], "O71": [0.56, 1.94, 8.87], "O72": [9.82, 1.42, 10.4], "O73": [8.67, 0.18, 6.36], "O74": [10.49, 8.63, 8.75], "O75": [10.81, 3.91, 10.33], "O76": [2.63, 1.03, 11.13], "O77": [8.84, 8.62, 6.59], "O78": [10.95, 2.26, 3.45], "O79": [10.83, 11.32, 4.65], "O80": [7.52, 8.84, 11.43], "O81": [8.19, 11.25, 1.25], "O82": [11.07, 0.33, 7.19], "O83": [8.67, 1.66, 4.22], "O84": [1.79, 11.28, 5.4], "O85": [9.98, 4.26, 1.9], "O86": [8.54, 2.22, 1.32], "O87": [6.26, 2.34, 8.23], "O88": [11.47, 4.84, 3.86], "O89": [7.74, 4.32, 6.9], "O90": [2.12, 1.01, 2.9], "Si91": [3.19, 7.68, 5.93], "Si92": [10.4, 6.05, 4.17], "Si93": [11.27, 3.71, 2.73], "Si94": [9.3, 4.13, 7.3], "Si95": [10.69, 7.78, 1.45], "Si96": [8.47, 3.89, 1.51], "Si97": [5.95, 2.17, 9.79], "Si98": [3.33, 9.64, 9.08], "Si99": [4.42, 10.41, 2.42], "Si100": [5.05, 9.92, 6.68], "Si101": [5.02, 5.05, 10.07], "Si102": [3.41, 5.94, 3.43], "Si103": [0.46, 10.37, 4.87], "Si104": [4.0, 0.22, 10.91], "Si105": [8.57, 1.3, 11.39], "Si106": [2.99, 0.63, 4.18], "Si107": [10.66, 2.5, 9.55], "B108": [7.57, 8.34, 5.68]}}, "gap_in_hse06_ev": 6.04, "gap_in_r2scan_ev": 4.88, "levels": [{"charges": "0/−1", "above_valence_edge_in_hse06_ev": 1.02, "below_conduction_edge_in_hse06_ev": 5.02, "above_valence_edge_in_r2scan_ev": 0.26, "notes_on_hse06": ["Here the spin changes on the atoms beside the B, and hardly on the B itself."]}], "vertical_levels": [{"from_charge": "0", "to_charge": "−1", "above_valence_edge_in_hse06_ev": 2.73, "below_conduction_edge_in_hse06_ev": 3.31}], "states_in_hse06": [{"charge": "0", "unpaired_electrons": 1, "carriers": "on or beside the defect", "lowest_of_the_charges_tried_at_fermi_levels": "below 1.02 eV", "formation_energy_in_r2scan_ev": 3.65, "bonds_of_the_added_B": "O at 1.44, O at 1.44, O at 1.48, O at 1.51 Å", "atoms_with_most_spin": [{"atom": "O77", "spin": 0.88, "from_the_added_atom_angstrom": 1.5, "bonds": "B at 1.51, Hf at 2.33 Å"}], "unpaired_electrons_tried_in_either_method": [1], "starts": {"HSE06": 3, "r²SCAN": 9}, "largest_force_ev_per_angstrom": 0.018, "relaxed_positions_of_atoms_that_moved_over_0.15_angstrom": {"O56": [7.64, 8.27, 4.18], "O74": [10.3, 8.48, 8.61], "O77": [8.62, 8.53, 6.36], "B108": [7.33, 8.35, 5.59]}}, {"charge": "−1", "unpaired_electrons": 0, "lowest_of_the_charges_tried_at_fermi_levels": "above 1.02 eV", "formation_energy_in_r2scan_ev": 3.92, "correction_included_in_hse06_ev": 0.26, "bonds_of_the_added_B": "O at 1.41, O at 1.49, O at 1.50, O at 1.52 Å", "unpaired_electrons_tried_in_either_method": [0], "starts": {"HSE06": 1, "r²SCAN": 7}, "largest_force_ev_per_angstrom": 0.043, "relaxed_positions_of_atoms_that_moved_over_0.15_angstrom": {"Hf2": [6.89, 6.4, 3.89], "Hf3": [9.57, 10.11, 7.5], "O27": [6.73, 7.15, 5.93], "O31": [7.49, 3.98, 2.78], "O56": [7.67, 8.3, 4.19], "O74": [10.38, 8.5, 8.68], "O77": [8.59, 8.72, 6.45]}}]}